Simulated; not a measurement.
{"formula": "Tb3Cu3Sb4", "space_group": "I-43d", "property": "point defect", "of": {"defect": "Sn on Sb's site"}, "method": {"name": "HSE06 supercell at one k-point, with the atoms held where r²SCAN left them after a search in PBEsol, and corrected for its size", "program": "VASP 6.6.1, with our DFT code for the band gap and the permittivities, and pydefect 0.10.1 for the correction"}, "notes": ["Only the nearest neighbours are listed, so longer bonds may be left out.", "The remaining notes are on the crystal's structure and ground state.", "Tb is calculated as trivalent, with its 4f electrons held in the core, so their moment and levels are left out. Its PAW file is pslibrary's, regenerated with an added f projector that was set by agreement with VASP.", "With spin–orbit coupling a gap in r²SCAN is usually too narrow, so it needn't be nearer the real one than the gap without.", "The ground state's values with spin–orbit coupling are our DFT code's without it, plus the changes that VASP finds in r²SCAN, since our DFT code can't add it with our PAW files that hold 4f electrons in the core."], "caution": "Some of these results are doubtful; see the notes after them.", "values": {"host_band_gap_eV": 0.58}, "structure": {"cell": {"a": 9.564}, "sites": [["Tb", "12a", 0.375, 0, 0.25], ["Cu", "12b", 0.875, 0, 0.25], ["Sb", "16c", 0.0787, 0.0787, 0.0787]], "relaxed_in": "r²SCAN", "starting_structure": "a calculated one from the Materials Project"}, "ground_state": {"method": "r²SCAN", "program": "our DFT code", "energy_above_hull_meV_per_atom": 0, "magnetic_order_without_4f_moments": "none"}, "notes_on_the_results": {"notes": ["Charges from +1 to −1 were calculated, in a supercell of 60 atoms whose images lie 9.6 Å apart. There, at one mean-value k-point, away from Γ, VASP relaxed nine defect structures with PBEsol, and then, with r²SCAN, the best at each charge that the defect held. A relaxation stops, often at its first step in the second functional, once it is predicted to gain under 4 meV more in the first or 8 meV in the second, and that gain is counted. One that runs out of steps may have up to 50 meV left. The size correction (after Kumagai and Oba) uses a static permittivity of 27, from our DFT code's perturbation theory with r²SCAN. That functional gives this crystal a direct gap of only 0.46 eV, so the permittivity is a rough one, from a coarse k-mesh that avoids the points of high symmetry.", "VASP then ran HSE06 on two of the defect's structures and on the perfect cell, with the atoms held. Those are the states that were stable in r²SCAN or might become so, and the hybrid hasn't tested any other charge. The valence-band top is the perfect cell's highest level, moved by r²SCAN's step from its k-point to the true top, and the gap of 0.6 eV is HSE06's by our DFT code. These values leave out spin–orbit coupling, which narrows the ground state's gap by 0.10 eV. The 4f electrons of Tb are held in the core, so any band edge, level or trapping that they would bring is left out.", "The study in r²SCAN has these doubts. At a charge of +1, but for the move of the valence-band top to HSE06's, holes are bound hardly more deeply than in the perfect crystal, if at all, and may lie on the host. So that charge isn't counted. Whether a charge more positive than −1 is stable isn't known, since that turns on an energy that this method can't give. The hybrid ran only on its structures, so a level beside a charge of +1 isn't settled here either.", "As the Fermi level rises through the gap, the defect's charge seems to go from +1 to −1. (+1/−1) isn't settled, and came out 0.07 eV above the valence-band top and 0.51 eV below the conduction-band bottom. It takes more than one electron at once, but there the charge 0 lies 0.05 eV higher by a hydrogen-like estimate, so near that a negative U isn't shown.", "Counting from the valence-band top, the study from r²SCAN's energies, in the same gap, has (+1/−1) at 0.05 eV. Not all of that study's levels are settled.", "At a charge of −1, it has 3 Cu at 2.67 Å and 6 Tb at 3.25 to 3.31 Å, where Sb had 3 Cu at 2.65 Å and 6 Tb at 3.26 to 3.36 Å. At a charge of +1, it has 3 Cu at 2.64 to 2.68 Å and 6 Tb at 3.27 to 3.49 Å, where Sb had 3 Cu at 2.65 Å and 6 Tb at 3.26 to 3.36 Å.", "The remaining notes are on the crystal's structure and ground state.", "The ground state's band edges weren't searched for again with spin–orbit coupling, so its gap with that may be too wide.", "Without spin–orbit coupling, a narrow gap in r²SCAN of a compound of Sb, Te, Hg or Tl can be too wide as well as too narrow."], "on_the_method": {"known_error": "Only two deep acceptors' levels were checked, which were 0.06 and 0.13 eV deeper than measured."}}, "run_times": {"this_property": ["Our DFT code, r²SCAN single point (20 atoms, 3×3×3 k-mesh): 27 s on 4 vCPUs (Intel Xeon).", "Our DFT code, HSE06 single point with band energies (20 atoms, 32 k-points, bands at 1 k-point): 5.8 min on 16 vCPUs (Intel Xeon).", "Our DFT code, r²SCAN single point with band energies (20 atoms, 4×4×4 k-mesh, bands at 4 k-points): 62 s on 4 vCPUs (Intel Xeon).", "Our DFT code, r²SCAN DFPT permittivity and Born charges with their ground state (20 atoms, 3×3×3 k-mesh): 4.4 min on 16 vCPUs (AMD EPYC).", "Our DFT code, r²SCAN DFPT Γ-point phonons with their ground state (20 atoms, 3×3×3 k-mesh): 13 min on 16 vCPUs (AMD EPYC).", "pydefect, finite-size charge corrections, 10 runs: 2 s each on 4 vCPUs, summing to 20 s.", "Its runs, timed or not, include those on the perfect crystal, and the semilocal search for the defect's structures."]}}